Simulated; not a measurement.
{"formula": "YB4", "space_group": "P4/mbm", "property": "relaxed structure and ground state", "method": {"name": "PBEsol", "program": "VASP 6.6.1", "in_general": "The crystal is relaxed with density functional theory in VASP, a plane-wave PAW code, using PBEsol, a GGA functional, with spin. DFT starts from a learned potential's guess (PET-MAD or PET-OMat) where that lies near the starting structure, and from the starting structure too where the guess goes far. A few collinear magnetic orders are tried wherever a moment survives, and the relaxation keeps the starting symmetry unless such an order lowers it. All this is at 0 K, for perfectly ordered crystals, without zero-point energy, spin–orbit coupling, a Hubbard U or long-range dispersion forces. VASP gives the energies, forces and stresses, and our own optimiser moves the atoms and the cell, with the stress corrected for the finite cutoff."}, "structure": {"cell": {"a": 7.063, "c": 3.991}, "sites": [["Y", "4g", 0.182, 0.682, 0], ["B", "4e", 0, 0, 0.203], ["B", "4h", 0.4131, 0.9131, 0.5], ["B", "8j", 0.0388, 0.1763, 0.5]], "relaxed_in": "PBEsol", "starting_structure": "a calculated one from the Materials Project", "before_relaxation": {"space_group": "P4/mbm", "cell": {"a": 7.104, "c": 4.019}, "sites": [["Y", "4g", 0.1823, 0.6823, 0], ["B", "4e", 0, 0, 0.203], ["B", "4h", 0.4128, 0.9128, 0.5], ["B", "8j", 0.0383, 0.1758, 0.5]]}}, "values": {"volume_Å3_per_atom": 9.95, "density_g_per_cm3": 4.41, "formation_energy_eV_per_atom": -0.625, "band_gap_eV": 0.0, "magnetic_order": "none"}, "notes_on_the_results": {"notes": ["Relaxed YB₄: space group P4/mbm, 20 atoms in the primitive cell, 9.95 Å³ per atom, 4.41 g/cm³", "Neighbours: Y has 18 B at 2.71 to 3.05 Å and 5 Y (1 at 3.63 and 4 at 3.66 Å). B1 has 5 B (1 at 1.62 and 4 at 1.74 Å) and 4 Y at 2.71 Å. B2 has 3 B (2 at 1.71 and 1 at 1.74 Å) and 6 Y (4 at 2.84 and 2 at 3.05 Å). B3 has 5 B (1 at 1.71, 2 at 1.74 and 2 at 1.80 Å) and 4 Y (2 at 2.72 and 2 at 2.81 Å).", "Formation energy: −0.625 eV per atom, from hcp Y (space group P6_3/mmc) and α-rhombohedral B (space group R-3m).", "Magnetism: no moments survive from a start with parallel spins.", "Band gap (PBEsol): none, so it is a metal. Its electrons could fill whole bands, but these overlap the next by at least 0.81 eV. The density of states at the Fermi level, averaged over about 0.1 eV, is 0.10 per eV per atom."]}, "run_times": {"this_calculation": ["VASP, PBEsol single point, 2 runs (20 atoms): 19 s (24 k-points, spin-polarised, light settings) and 52 s (224 k-points) on 32 vCPUs (Intel Xeon).", "The learned potential PET-OMat, finite-difference Hessian to precondition DFT's relaxation, 2 runs (20 atoms): 9 to 10 s each on 4 vCPUs (Intel Xeon).", "VASP, PBEsol relaxation, 2 runs (20 atoms): 93 s (90 k-points, 5 steps) and 2.6 min (224 k-points, 3 steps) on 32 vCPUs.", "VASP, PBEsol single point with band energies (20 atoms, 216 k-points, bands at 74 k-points): 76 s on 32 vCPUs (AMD EPYC).", "Together these used 3.6 vCPU-hours."]}}